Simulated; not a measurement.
{"formula": "ScTiSbO6", "space_group": "P-31c", "property": "point defect", "of": {"defect": "Mg on Sc's site"}, "method": {"name": "DD-RSH-CAM supercell at one k-point, with the atoms held where r²SCAN left them after a search in PBEsol, and corrected for its size", "program": "VASP 6.6.1, with our DFT code for the band gap and the permittivities, and pydefect 0.10.1 for the correction", "known_error": "Four deep acceptors' levels were 0.4 to 1.2 eV deeper than measured."}, "notes": ["Charges from +3 to −1 were calculated, in a supercell of 72 atoms whose images lie 10.2 Å apart. There, at one mean-value k-point, away from Γ, VASP relaxed 15 defect structures with PBEsol, and then, with r²SCAN, the best at each charge that the defect held. A relaxation stops, often at its first step in the second functional, once it is predicted to gain under 4 meV more in the first or 8 meV in the second, and that gain is counted. One that runs out of steps may have up to 50 meV left. The size correction (after Kumagai and Oba) uses a static permittivity of 27 to 28 by axis.", "Only the nearest neighbours are listed, so longer bonds may be left out.", "The remaining notes are on the crystal's structure and ground state.", "In a wide-gap oxide of Ti, V, Nb, Ta, Mo or W, the gap in r²SCAN is typically 0 to 15% below the measured edge of absorption, by our tests."], "caution": "Some of these results are doubtful; see the notes after them.", "values": {"host_band_gap_eV": 5.78, "stable_charges": null, "transition_levels": [{"charges": "+2/0", "above_valence_band_eV": null, "below_conduction_band_eV": null}, {"charges": "0/-1", "above_valence_band_eV": 1.71, "below_conduction_band_eV": 4.07}]}, "structure": {"cell": {"a": 5.103, "c": 9.12}, "sites": [["Sc", "2b", 0, 0, 0], ["Ti", "2c", "1/3", "2/3", 0.25], ["Sb", "2d", "2/3", "1/3", 0.25], ["O", "12i", 0.0025, 0.3497, 0.1334]], "relaxed_in": "r²SCAN", "starting_structure": "a calculated one from the Alexandria database"}, "ground_state": {"method": "r²SCAN", "program": "our DFT code", "energy_above_hull_meV_per_atom": 58, "magnetic_order": "none"}, "notes_on_the_results": {"notes": ["VASP then ran DD-RSH-CAM on five of the defect's structures and on the perfect cell, with the atoms held. Those are the states that were stable in r²SCAN or might become so, and the hybrid hasn't tested any other charge. The valence-band top is the perfect cell's highest level, moved by r²SCAN's step from its k-point to the true top, and the gap of 5.8 eV is DD-RSH-CAM's by our DFT code. These values leave out spin–orbit coupling, which hardly changes the ground state's gap. DD-RSH-CAM's share of exact exchange falls from 100% at short range to 21% at long range, which is the inverse of the crystal's electronic permittivity, and is half way between at 0.3 Å. Where a band edge is made of d levels whose shell isn't full, DD-RSH-CAM's gap can be far too wide: by 1 to 3 eV in the monoxides from MnO to NiO (Liu et al., 2020, J. Phys.: Condens. Matter 32, 015502). In our tests it is 0.7 eV too wide in TiO₂, whose shell is empty, and in LiCoO₂, whose cobalt has no moment, it is 6.5 eV where HSE06 gives 4.2.", "The study in r²SCAN has these doubts. At a charge of +2, but for the move of the valence-band top to HSE06's, holes are bound hardly more deeply than in the perfect crystal, if at all, and may lie on the host. So that charge isn't counted. The closed shell at a charge of +1 came out unstable beside a stable open one, from whose structure it wasn't started. So a lower form or spin of it may have been missed, and its energy and levels aren't settled. By this method a hole also traps itself in the perfect crystal, by 0.67 eV, so no more than the rest of its depth binds it to the defect. Whether a charge more positive than +1 is stable isn't known, since that turns on an energy that this method can't give. The hybrid ran only on its structures, so a level beside a charge of +2 and +1 isn't settled here either.", "As the Fermi level rises through the gap, the defect's charge seems to go from +2 to 0, then −1. (+2/0) isn't settled, and came out 1.19 eV above the valence-band top and 4.59 eV below the conduction-band bottom. It takes more than one electron at once (negative U), and there the charge +1 lies 0.44 eV higher. (0/−1) lies 1.71 eV above the valence-band top and 4.07 eV below the conduction-band bottom.", "Counting from the valence-band top, the study from r²SCAN's energies, in HSE06's gap of 4.4 eV, has (+2/0) unsettled at 0.30 eV; (0/−1) at 0.90 eV. That puts (0/−1) 3.53 eV below HSE06's conduction-band bottom. That study's energy at a charge of 0 isn't plain r²SCAN's, whose self-interaction tends to spread a carrier. The trapped hole's energy is taken from its orbital, as calculated in the same structure without that carrier. Not all of that study's levels are settled.", "At a charge of −1, it has 6 O at 2.17 Å, where Sc had 6 O at 2.15 Å. At a charge of 0, with one unpaired electron and 78% of the atoms' spin on one O, it has 6 O at 2.09 to 2.21 Å, where Sc had 6 O at 2.15 Å. At a charge of +2, with one unpaired electron and 68% of the atoms' spin on one O, it has 6 O at 2.00 to 2.33 Å, where Sc had 6 O at 2.15 Å, and one O atom has moved 1.3 Å off its site, and two O have formed a bond of 1.45 Å.", "At a charge of +2, DD-RSH-CAM leaves a force of 1.6 eV/Å, net of any in the perfect cell, on an atom, so that state might gain up to some tenths of an eV by relaxing. With self-interaction taken out, the study in r²SCAN traps a hole 0.90 eV from the valence-band top, at a charge of 0. Methods can differ by half an eV or more on such a carrier, even on one structure."]}, "run_times": {"this_property": ["Our DFT code, r²SCAN DFPT permittivity and Born charges with their ground state (18 atoms, 48 k-points, further k-points of its own for the field's response): 17 s on 16 vCPUs (AMD EPYC).", "Our DFT code, RPA@r²SCAN dielectric matrix at one q-point with its ground state (18 atoms, 4 k-points, 858 empty bands, 150 eV screening cutoff): 17 s on 16 vCPUs (Intel Xeon).", "Our DFT code, DD-RSH-CAM single point (18 atoms, 32 k-points): 35 s on 16 vCPUs (Intel Xeon).", "Our DFT code, DD-RSH-CAM's screened stand-in single point with band energies (18 atoms, 32 k-points, bands at 1 k-point): 42 s on 16 vCPUs (Intel Xeon).", "Our DFT code, r²SCAN single point (18 atoms, 48 k-points): 11 s on 4 vCPUs (Intel Xeon).", "Our DFT code, HSE06 single point with band energies (18 atoms, 32 k-points, bands at 1 k-point): 31 s on 16 vCPUs (Intel Xeon).", "Our DFT code, r²SCAN single point with band energies (18 atoms, 144 k-points, bands at 4 k-points): 23 s on 4 vCPUs (Intel Xeon).", "Our DFT code, r²SCAN DFPT Γ-point phonons, permittivity and Born charges with their ground state (18 atoms, 48 k-points, further k-points of its own for the field's response): 26 s on 16 vCPUs (AMD EPYC).", "pydefect, finite-size charge corrections, 22 runs: 1 to 3 s each on 4 vCPUs (AMD EPYC), summing to 46 s.", "Its runs, timed or not, include those on the perfect crystal, and the semilocal search for the defect's structures."]}}